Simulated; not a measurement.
{"formula": "RbAgOsBr6", "space_group": "C2", "property": "effective masses", "method": {"name": "r²SCAN+rVV10 without spin–orbit coupling or phonons, as the bare bands' conductivity masses, averaged over each edge's carriers at 300 K", "program": "The DFT code and BoltzTraP2 26.3.1"}, "notes": ["A carrier's mass is the harmonic mean over directions.", "The distance to the next band is the least at one k-point, among the states within 0.1 eV of the edge.", "Spin–orbit coupling on its heavy atoms can change the masses markedly.", "The moments are held in their order, which a real crystal may have lost at 300 K. Another order, even of nearly the same energy, can halve or double a heavy mass.", "Values are capped at 50 mₑ. A heavier mass is only rough, and the interpolation's noise can make it far too light.", "The remaining notes are on the crystal's structure and ground state.", "Without a U, the gap in r²SCAN+rVV10 of a compound with moments on an open d shell can be several times too narrow.", "The magnetic orders were compared without spin–orbit coupling, which is strong on Os, and can change which is lowest.", "r²SCAN+rVV10 can choose the wrong magnetic order, or give one to a crystal that really has none."], "caution": "Some of these results are doubtful; see the notes after them.", "structure": {"cell": {"a": 7.311, "b": 11.602, "c": 14.241, "beta": 92.24}, "sites": [["Rb", "2a", 0, 0, 0], ["Rb", "2b", 0, 0, 0.5], ["Ag", "4c", 0.0001, 0.6945, 0.2494], ["Os", "4c", 0.0002, 0.3363, 0.7484], ["Br", "4c", 0.144, 0.492, 0.3477], ["Br", "4c", 0.1493, 0.4909, 0.8444], ["Br", "4c", 0.1676, 0.19, 0.846], ["Br", "4c", 0.1711, 0.1916, 0.3488], ["Br", "4c", 0.2432, 0.8254, 0.3627], ["Br", "4c", 0.2433, 0.8288, 0.8597]], "relaxed_in": "r²SCAN+rVV10", "starting_structure": "a calculated one from the Alexandria database"}, "values": {"electron_mass_mₑ": 44, "electron_masses_by_direction_mₑ": {"at 11° from a": 27, "at 11° from the normal to the ab plane": "over 50", "along b": "over 50"}, "electron_density_of_states_mass_mₑ": 15, "effective_density_of_conduction_states_at_300_K_per_cm3": 1.5e+21, "distance_to_the_next_conduction_band_of_its_spin_eV": 0.0, "hole_mass_mₑ": 4.3, "hole_masses_by_direction_mₑ": {"along a": 1.4, "normal to the ab plane": "over 50", "along b": "over 50"}, "hole_density_of_states_mass_mₑ": 6.7, "effective_density_of_valence_states_at_300_K_per_cm3": 4.3e+20, "distance_to_the_next_valence_band_of_its_spin_eV": 0.0}, "ground_state": {"method": "r²SCAN+rVV10", "program": "dft", "energy_above_hull_meV_per_atom": 84, "magnetic_order": "antiferromagnetic"}, "notes_on_the_results": {"notes": ["Electrons: 26.8 mₑ at 11° from a, 54 at 11° from the normal to the ab plane and 78 along b, with a harmonic mean of 43.8. Their density-of-states mass, with all bands and valleys, is 15.3 mₑ. At the edge's own wavevector, the next band of its spin lies 0.02 eV higher. Among the states within 0.1 eV of the edge, that vertical distance falls to zero.", "Holes: 1.45 mₑ along a, 80 normal to the ab plane and 260 along b, with a harmonic mean of 4.26. Their density-of-states mass, with all bands and valleys, is 6.68 mₑ. At the edge's own wavevector, the next band of its spin lies 0.03 eV lower. Among the states within 0.1 eV of the edge, that vertical distance falls to zero.", "The gap of these bands, 0.38 eV, is well under HSE06's, 1.38, so their edges may be other states than the real ones, or have other shapes.", "The magnetic cell is twice as large as the crystal's primitive cell. That folds the bands, so the next band can be the same one, brought from another wavevector.", "The remaining notes are on the crystal's structure and ground state.", "The crystal's relaxation began in space group P312 with 9 atoms in the primitive cell, and didn't keep that symmetry.", "Against the structure on which the magnetic orders were first compared, the lowest one's relaxation strains the crystal by up to 4.8% and shifts atoms by up to 0.27 Å.", "The ground state's band edges weren't searched for again with spin–orbit coupling, so its gap with that may be too wide."], "on_the_method": {"known_error": "We have no test on magnets or on bands as narrow as its electrons' and holes', whose masses depend strongly on the functional, and whose real carriers often hop as small polarons."}}, "run_times": {"this_property": ["r²SCAN+rVV10 single point with band energies, 8 runs (36 atoms, 48 k-points, spin-polarised): from 74 s (bands at 2 k-points) to 21 min (bands at 160 k-points) on 16 vCPUs (Intel Xeon), summing to 82 min.", "BoltzTraP2, band interpolation and Boltzmann transport (36 atoms, 16 bands, 123 irreducible k-points): 3 s on 4 vCPUs (AMD EPYC).", "Together these used 22 vCPU-hours."]}}